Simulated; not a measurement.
{"series": "Core levels after adsorption of the compounds MF3 on hydroxylated monoclinic HfO₂(001), with 7.6 bridging OH per nm²", "what_changes": "the central atom M", "about": "These values are gathered from the members' own records, and the series may have further members that aren't given here. A pair of members is compared in the methods that have both. The methods disagree on it if two put it in opposite orders, each by more than any stated margin, and it's otherwise too close to tell if one is within that margin. Signs are counted likewise. A percentage is null where the mean size is within the margin. Agreement between methods doesn't show that they're right.", "quantities": [{"quantity": "F 1s binding energy from the clean face's vacuum level, in eV", "methods_and_checks": ["Plane-wave PAW DFT in VASP 6.6.1, as the difference of total energies with and without a core hole, corrected on a surface for the hole's periodic images. Each functional takes the same structure, which r²SCAN+rVV10 in our DFT code relaxed, mostly from a learned potential's proposal. Each element's binding energies are tied to one measured line, so the functionals' agreement on their size shows little, and it's their changes between members that test them. The runs have a frozen core, and on our test molecules r²SCAN's 2p shifts of Al, Si, P and S were on average 6 to 7% larger than all-electron PySCF's, by up to 0.6 eV, and some metals' were off by as large a share or more. A small shift whose initial- and final-state parts nearly cancel can be off by a larger one. A member with unlike atoms of an element gives the sort that its note names. Unless the quantity names an element, that atom can be of another element from one member to the next, as the one that binds comes first. Outside metals each face has its own zero, its vacuum level, so a change of binding energy between faces includes that of their potentials, and spectra wouldn't show it as it stands. Members can differ in their site and coverage, and their own records have the known errors."], "members": [{"member": "BF3", "note": "1s of F in BF3, bonded to B, and to Hf of the surface; its sort is unchecked against measurements", "r²SCAN": 691.33, "HSE06": 691.29, "PBEsol": 691.29}, {"member": "NF3", "note": "1s of F in NF3, bonded to N; its own record has a doubt; its sort is unchecked against measurements. Its energy was slow to settle, probably as electrons drifted into a level that the hole pulls down, so every functional's value may include some or all of that transfer.", "HSE06": 693.82, "PBEsol": 693.51}]}, {"quantity": "shift from the substrate's own line, of a surface atom that the species has changed, in eV", "methods_and_checks": ["Plane-wave PAW DFT in VASP 6.6.1, as the difference of total energies with and without a core hole, corrected on a surface for the hole's periodic images. Each functional takes the same structure, which r²SCAN+rVV10 in our DFT code relaxed, mostly from a learned potential's proposal. Each element's binding energies are tied to one measured line, so the functionals' agreement on their size shows little, and it's their changes between members that test them. The runs have a frozen core, and on our test molecules r²SCAN's 2p shifts of Al, Si, P and S were on average 6 to 7% larger than all-electron PySCF's, by up to 0.6 eV, and some metals' were off by as large a share or more. A small shift whose initial- and final-state parts nearly cancel can be off by a larger one. A member with unlike atoms of an element gives the sort that its note names. Unless the quantity names an element, that atom can be of another element from one member to the next, as the one that binds comes first. Outside metals each face has its own zero, its vacuum level, so a change of binding energy between faces includes that of their potentials, and spectra wouldn't show it as it stands. Members can differ in their site and coverage, and their own records have the known errors."], "members": [{"member": "BF3", "note": "4f7/2 of surface Hf bonded to 6 O, and to F of the species; its sort is unchecked against measurements", "r²SCAN": 0.46, "HSE06": 0.49, "PBEsol": 0.44}, {"member": "NF3", "note": "4f7/2 of surface Hf bonded to 6 O, and to N of the species; its sort is unchecked against measurements", "r²SCAN": 0.02, "HSE06": 0.04, "PBEsol": 0.04}], "agreement": {"margin": 0.1, "all methods": {"on_each_member's_sign": {"agree": 1, "disagree": 0, "too_close_to_tell": 1}, "on_each_pair's_order": {"agree": 1, "disagree": 0}}, "HSE06 against r²SCAN": {"on_each_member's_sign": {"agree": 1, "disagree": 0, "too_close_to_tell": 1}, "on_each_pair's_order": {"agree": 1, "disagree": 0}, "mean_difference": 0.025, "mean_absolute_difference_as_percent_of_the_mean_size": 10.4, "mean_absolute_difference_in_changes_between_members_as_percent_of_their_mean_size": 2.3}, "PBEsol against r²SCAN": {"on_each_member's_sign": {"agree": 1, "disagree": 0, "too_close_to_tell": 1}, "on_each_pair's_order": {"agree": 1, "disagree": 0}, "mean_difference": 0.0, "mean_absolute_difference_as_percent_of_the_mean_size": 8.3, "mean_absolute_difference_in_changes_between_members_as_percent_of_their_mean_size": 9.1}}}]}